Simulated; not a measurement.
{"formula": "HfS2", "space_group": "P-3m1", "property": "a dopant's or impurity's charge states, levels and formation energy", "of": {"defect": "Sc on Hf's site"}, "series": ["Guests on Hf's site in HfS2 (P-3m1)", "Sc on Hf's site in different crystals"], "results": {"r²SCAN+rVV10": {"method": {"name": "r²SCAN+rVV10 supercell at one k-point, searched from several starting structures in PBEsol, corrected for its size, and set against HSE06's band edges, with the energies of the states that are stable or nearly so from a larger supercell of 108 atoms at four k-points", "program": "VASP 6.6.1 for the supercells and the alignment of the band edges, and our DFT code for the host's permittivities, gap in HSE06 and competing phases, with our own scripts for the search, the relaxations and the size correction", "known_error": "As it's run here, 23 levels of single acceptors were 0.20 eV from measured ones on average, or 48% of their mean depth, and mostly too deep. It gave no value for 1 more, which may be the harder ones. The tests of the method as it's run here weren't blind: the calculation, and our rules for which values count, were refined after results on those cases had been seen, though nothing was fitted to them. With earlier builds and no larger supercell, a blind test missed our pass mark on 15 acceptors, whose depths were 0.20 eV from measured ones on average (75% of the mean depth), and mostly too large. Formation energies were checked only for 8 interstitial 3d metals in Si, and were 0.43 eV (16%) from measured ones on average, and mostly too low.", "formation_energies": "They are VASP's, all lowered by 0.10 eV, which is our DFT code's difference from it on single points at a charge of −1, each with its own elements. That is because VASP's PAW files here are lighter."}, "values": {"host_band_gap_in_HSE06_eV": 1.85, "stable_charges": [0, -1], "transition_levels": [{"charges": "0/-1", "rests_on": "a hydrogen-like model with r²SCAN's band mass", "above_valence_band_eV": 0.03, "below_conduction_band_eV": 1.82, "kind": "shallow acceptor"}], "formation_energy_with_fermi_level_at_valence_band_top_eV": {"0": 1.12, "-1": 1.15}, "formation_energy_with_fermi_level_in_mid_gap_eV": 0.22, "growth_for_these_energies": {"favours_the_defect": "most", "chemical_potentials_from_elements_at_0_K_eV": {"Sc": -5.31, "Hf": -5.1}, "in_equilibrium_with": ["solid HfS₃ from the Materials Project", "solid Sc₂S₃ from the Materials Project"]}}, "bader_charges": {"method": "Bader's partition of r²SCAN+rVV10's density in our DFT code, on VASP's structures and spins, in units of e. They are usually much smaller than formal charges.", "by_the_cell's_charge": {"−1": {"guest": 1.85, "atom_that_it_replaces": 2.25, "nearest_neighbours": [{"element": "S", "count": 6, "mean_charge": -1.15, "in_the_perfect_crystal": -1.12}]}}}, "second_code": {"method": "Our DFT code repeated the stable states in r²SCAN+rVV10 as single points on VASP's structures and spins, with its own PAW files and its own energies of the elements. It then searched each for a lower electronic state, with the spin free and the atoms held. The structures, the band edges, any change in a larger supercell and any hydrogen-like estimate are taken from the first calculation, so those aren't checked.", "formation_energy_from_the_elements_in_mid_gap": {"VASP_eV": 0.12, "dft_eV": 0.01, "difference_as_percent": -88.7}, "search_by_charge": {"−1": "It found no state more than 0.05 eV lower."}}}, "HSE06": {"method": {"name": "HSE06 supercell at one k-point, with the atoms relaxed from where r²SCAN+rVV10 left them after a search in PBEsol, and corrected for its size, with r²SCAN+rVV10's changes of energy in a larger supercell of 108 atoms at four k-points", "program": "Our DFT code, after the semilocal runs in VASP 6.6.1, with our own scripts for the search, the relaxations and the size correction", "known_error": "As it's run here, 22 levels of single acceptors were 0.12 eV from measured ones on average, or 29% of their mean depth. It gave no value for 2 more, which may be the harder ones. The tests of the method as it's run here weren't blind: the calculation, and our rules for which values count, were refined after results on those cases had been seen, though nothing was fitted to them."}, "values": {"host_band_gap_eV": 1.86, "stable_charges": [0, -1], "transition_levels": [{"charges": "0/-1", "rests_on": "a hydrogen-like model with r²SCAN's band mass", "above_valence_band_eV": 0.03, "below_conduction_band_eV": 1.83, "kind": "shallow acceptor"}]}}, "DD-RSH-CAM": {"method": {"name": "DD-RSH-CAM supercell at one k-point, with the atoms relaxed from where r²SCAN+rVV10 left them after a search in PBEsol, and corrected for its size, with r²SCAN+rVV10's changes of energy in a larger supercell of 108 atoms at four k-points", "program": "Our DFT code, after the semilocal runs in VASP 6.6.1, with our own scripts for the search, the relaxations and the size correction", "known_error": "As it's run here, 20 levels of single acceptors were 0.53 eV from measured ones on average, or 122% of their mean depth, and mostly too deep. We count that as a miss. It gave no value for 4 more, which may be the harder ones. The tests of the method as it's run here weren't blind: the calculation, and our rules for which values count, were refined after results on those cases had been seen, though nothing was fitted to them."}, "values": {"host_band_gap_eV": 2.07, "stable_charges": [0, -1], "transition_levels": [{"charges": "0/-1", "rests_on": "a hydrogen-like model with r²SCAN's band mass", "above_valence_band_eV": 0.03, "below_conduction_band_eV": 2.04, "kind": "shallow acceptor"}]}}}, "formation_energy_from_the_elements_in_mid_gap": {"about": "The guest comes from its element at 0 K, and any atom that it replaces returns to its own, so no compound limits their chemical potentials. The Fermi level is in the middle of HSE06's gap, and each method has its own lowest charge there. The elements have r²SCAN's structures and magnetic orders in each method, but for weak moments and moves worth under 0.05 eV, and any change that r²SCAN found in a larger supercell is added in each. Unless it's noted otherwise, the r²SCAN and rev-vdW-DF2 values are VASP's, shifted by our DFT code's difference from it on single points in r²SCAN. The HSE06 value comes from the same code and supercells as its levels, with no dispersion forces. The rev-vdW-DF2 value comes from single points in VASP on r²SCAN's structures and spins, at each charge within 0.5 eV of the lowest in r²SCAN. HSE06's and rev-vdW-DF2's formation energies haven't been checked against measurements. HSE06's value rests on elemental Hf and Sc, and a hybrid is poorly suited to a metal with partly filled d bands.", "r²SCAN+rVV10": {"program": "VASP, shifted towards our DFT code", "charge": -1, "energy_eV": 0.01}, "HSE06": {"program": "our DFT code", "charge": -1, "energy_eV": 0.05, "by_charge_with_fermi_level_at_valence_band_top_eV": {"−1": 0.98}}, "rev-vdW-DF2": {"program": "VASP, shifted towards our DFT code", "charge": -1, "energy_eV": -0.06}, "agreement": {"on_the_sign": "too near zero to tell", "spread_eV": 0.11}}, "explaining_quantities": {"about": "These are for the first supercell, and the charges that came out stable, except those whose energy is only an estimate. Each functional relaxes from the last one's structure, and stops once it's predicted to gain under 8 meV more (16 in r²SCAN, after its first step), so distances may be a few hundredths of an Å off its own minimum, or still the last one's. One k-point can split bonds that should be equal, by as much as 6% for a soft centre in a narrow gap, and so a splitting of that size doesn't show a real distortion. A guest's move off its site may be false too. Orbitals are Kohn–Sham ones at the supercell's one k-point, which misses the band edges, and count from that functional's own valence-band top with no correction for the cell's charge, so they aren't transition levels. The nearest atoms needn't all be bonded.", "host_band_edges_on_r²SCAN+rVV10's_structure_with_the_mean_potentials_aligned": {"r²SCAN+rVV10": {"valence_band_top_eV": 0.0, "conduction_band_bottom_eV": 1.35}, "HSE06": {"valence_band_top_eV": -0.3, "conduction_band_bottom_eV": 1.55}}, "host_static_permittivity_in_r²SCAN_principal_values": [5.4, 35.5, 35.5], "r²SCAN+rVV10": {"moments_and_shares": "within VASP's atomic spheres", "nearest_atoms_of_the_replaced_atom_Å": {"S": [2.54, 2.54, 2.54, 2.54, 2.54, 2.54]}, "by_charge": {"-1": {"no_atom_moved_in_this_functional": true, "nearest_atoms_Å": {"S": [2.57, 2.57, 2.57, 2.57, 2.57, 2.57]}, "guest_off_its_site_Å": 0.0, "largest_move_of_a_host_atom_Å": 0.04, "the_cell's_moment_μB": 0, "highest_filled_orbital": {"eV": -0.04, "percent_on_the_guest": 0}, "lowest_empty_orbital": {"eV": 1.49, "percent_on_the_guest": 0}}}}, "HSE06": {"moments_and_shares": "Hirshfeld's and Voronoi's, in our DFT code", "nearest_atoms_of_the_replaced_atom_Å": {"S": [2.54, 2.54, 2.54, 2.54, 2.54, 2.54]}, "by_charge": {"-1": {"nearest_atoms_Å": {"S": [2.56, 2.56, 2.56, 2.56, 2.56, 2.56]}, "guest_off_its_site_Å": 0.0, "largest_move_of_a_host_atom_Å": 0.04, "the_cell's_moment_μB": 0, "highest_filled_orbital": {"eV": -0.05, "percent_on_the_guest": 0}, "lowest_empty_orbital": {"eV": 2.01, "percent_on_the_guest": 0}}}}, "DD-RSH-CAM": {"moments_and_shares": "Hirshfeld's and Voronoi's, in our DFT code", "nearest_atoms_of_the_replaced_atom_Å": {"S": [2.54, 2.54, 2.54, 2.54, 2.54, 2.54]}, "by_charge": {"-1": {"nearest_atoms_Å": {"S": [2.56, 2.56, 2.56, 2.56, 2.56, 2.56]}, "guest_off_its_site_Å": 0.0, "largest_move_of_a_host_atom_Å": 0.04, "the_cell's_moment_μB": 0, "highest_filled_orbital": {"eV": -0.06, "percent_on_the_guest": 0}, "lowest_empty_orbital": {"eV": 2.22, "percent_on_the_guest": 0}}}}}, "structure": {"host": {"relaxed_in": "r²SCAN+rVV10", "relaxed_by": "our DFT code", "cell": {"a": 3.63, "c": 5.88}, "sites": [["Hf", "1a", 0, 0, 0], ["S", "2d", "1/3", "2/3", 0.2446]], "starting_structure": "a calculated one from the Materials Project"}, "defect_in_r²SCAN+rVV10": {"supercell_vectors_Å": [[10.891, 0.0, 0.0], [5.446, 9.432, 0.0], [0.0, 0.0, 11.76]], "the_16_nearest_atoms_from_the_guest_by_charge_Å": {"-1": [["S", 0.0, 2.14, 1.42], ["S", 1.85, -1.06, 1.43], ["S", -1.85, -1.07, 1.43], ["S", -1.85, 1.07, -1.43], ["S", 0.0, -2.13, -1.43], ["S", 1.85, 1.07, -1.43], ["Hf", 3.6, 0.0, 0.0], ["Hf", -3.6, 0.0, -0.01], ["Hf", -1.8, -3.12, 0.0], ["Hf", 1.8, 3.12, 0.0], ["Hf", 1.81, -3.12, -0.01], ["Hf", -1.8, 3.12, 0.0], ["S", 0.0, -4.2, 1.43], ["S", 3.64, 2.1, 1.43], ["S", 0.0, 4.2, -1.43], ["S", 3.64, -2.1, -1.43]]}}}, "notes": {"on all the methods": ["Charges from +1 to −1 were calculated, in a supercell of 54 atoms whose images lie 10.9 Å apart. There, at one mean-value k-point, away from Γ, VASP relaxed 17 defect structures with PBEsol, and then, with r²SCAN+rVV10, the best at each charge that the defect held. A relaxation stops, often at its first step in the second functional, once it is predicted to gain under 4 meV more in the first or 8 meV in the second (16 after its first step), and that gain is counted. One that runs out of steps may have up to 50 meV left. The size correction (after Kumagai and Oba) uses a static permittivity of 5 to 36 by axis. Of the structures in PBEsol, 4 began from random distortions, at a charge of −1. Where PBEsol left other forms near the best there, the lowest few were relaxed in r²SCAN+rVV10 too. Last, two in PBEsol began from the best structure of a nearby charge. That stage found no clearly lower state that is counted.", "Only the nearest neighbours are listed, so longer bonds may be left out.", "Every value leaves out spin–orbit coupling, which in r²SCAN+rVV10 hardly changes the host's gap.", "The host was relaxed with its symmetry kept. On a coarser k-mesh that both codes took, VASP's gap with the supercell's PAW files differs from our DFT code's in HSE06 by −0.019 eV (−1.0%), and in DD-RSH-CAM by −0.070 eV (−3.4%). The conduction-band bottom is set by our DFT code's gap, so depths below it from VASP's cells would change by as much against VASP's own.", "DD-RSH-CAM's share of exact exchange comes from the electronic permittivity in r²SCAN, and wasn't made self-consistent. Fitted to the screening in the random-phase approximation on r²SCAN's bands, its inverse range is 1.31 Å⁻¹.", "The search can still miss a lower structure. In 91 settled defects of a random sample, twelve further random starting structures at each charge that they held lowered the least energy at some Fermi level by over 0.1 eV in 11, in r²SCAN's first supercell. The median of those falls was 0.4 eV (17% of the gap), and the largest 1.9 eV. Counting unstable charges too, 27 of 424 states fell by over 0.1 eV. This record's values include no such further random structures.", "To scale any error here, 0.1 eV is 5.4% of this crystal's gap in HSE06. The tests and other runs of ours that the methods' notes cite mostly used earlier builds of the programs."], "on r²SCAN+rVV10": ["Aligned by the mean electrostatic potential, HSE06's valence-band top lies 0.30 eV below r²SCAN+rVV10's, and its conduction-band bottom 0.20 eV above r²SCAN+rVV10's, whose gap is 1.35 eV with the supercell's settings. Unless it is said below, a deep level stays put while those edges move, so its depth changes by that edge's shift.", "With r²SCAN+rVV10, VASP also relaxed the states that are stable or nearly so in a larger supercell, of 108 atoms whose images lie 13.9 Å apart, and corrected them likewise. That changed their energies by −0.08 eV at −1. In that cell they and the perfect crystal were last relaxed with four k-points in place of one, which by itself changed their energies by up to 0.01 eV. The results include those changes, while the structures are the first cell's. Any other charge takes the change of the nearest one that was repeated. Counting from the valence-band top, the first cell alone gave (0/−1) shallow, about 0.03 eV from the valence-band top by a hydrogen-like model.", "The level (0/−1) is shallow: no deeper state of its hole was found by a search that began in PBEsol, and a hydrogen-like model with a calculated band mass of 0.8 free-electron masses binds it by roughly 0.03 eV. No positive state was found to be stable in the gap (though the crossing (+1/−1) lies only 0.28 eV inside the valence band).", "At a charge of −1, it has 6 S at 2.57 Å, where Hf had 6 S at 2.54 Å.", "At a charge of +1 it or the atoms near it can rearrange, but the best such structure that was found misses being stable by 0.59 eV where it comes nearest: it has 6 S at 2.43 to 2.62 Å, where Hf had 6 S at 2.54 Å, and lies 0.4 Å off the site, and two S have formed a bond of 2.23 Å.", "Where Sc has a partly filled d or f shell, its levels are less sure, since r²SCAN misplaces such a shell.", "With the Fermi level less than 0.71 eV below the conduction-band bottom its energy is below zero, so it would form until it had pushed the Fermi level back.", "The chemical potentials rest on energies at 0 K in r²SCAN+rVV10, by our DFT code, of the elements, the host and any competing phases, each relaxed within its symmetry and searched for lower magnetic states in small cells. Those phases were picked from lists of known and predicted crystals by earlier calculations and learned potentials' estimates, so one may have been missed. Unmeasured cells that seem to be only the host with a little of the guest weren't counted."], "on HSE06": ["Our DFT code then relaxed the perfect cell and three of the defect's structures in HSE06, on the same lattice but without dispersion forces. The perfect cell's atoms moved by up to 0.01 Å, which gained 0.01 eV, and the defect's structures were given the same moves beforehand. The valence-band top and the gap of 1.86 eV are HSE06's by our DFT code for the crystal's own cell, whose atoms were relaxed likewise, but on a k-mesh and with its symmetry kept. That widened the gap by 0.01 eV.", "At each structure's end our DFT code searched for a lower electronic state, with the net spin free. The atoms were held in that search, so it can miss a state that is lower only once they have moved. For the states that count it found none more than 0.03 eV lower.", "With r²SCAN+rVV10, VASP also relaxed the states that are stable or nearly so in a larger supercell, of 108 atoms whose images lie 13.9 Å apart, and corrected them likewise. That changed their energies by −0.08 eV at −1. In that cell they and the perfect crystal were last relaxed with four k-points in place of one, which by itself changed their energies by up to 0.01 eV. HSE06 wasn't run in that cell, and its energies at those charges are given the same changes. Any other charge takes the change of the nearest one that was repeated.", "As the Fermi level rises through the gap, the defect's charge goes from 0 to −1. (0/−1) is shallow: no deeper state of its hole was found, and a hydrogen-like model with a calculated band mass of 0.8 free-electron masses binds it by roughly 0.03 eV. No positive state was found to be stable in the gap (though the crossing (+1/−1) lies only 0.17 eV inside the valence band).", "Counting from the valence-band top, the study from r²SCAN+rVV10's energies, in HSE06's gap of 1.85 eV on r²SCAN's structure, has (0/−1) shallow, about 0.03 eV from the valence-band top by a hydrogen-like model.", "At a charge of −1, it has 6 S at 2.56 Å, where Hf had 6 S at 2.55 Å.", "At a charge of +1 it can rearrange, but the best such structure that was found misses being stable by 0.38 eV where it comes nearest: it has 6 S at 2.42 to 2.60 Å, where Hf had 6 S at 2.55 Å, and lies 0.4 Å off the site, and two S have formed a bond of 2.21 Å.", "In HSE06 some of the charge is in a band at a charge of 0, so that state is left out.", "The defect's own relaxation in HSE06 gained 0.03 eV at +1 and 0.01 eV at −1.", "Where Sc has a partly filled d or f shell, its levels are less sure, since its starting structures and spins come from semilocal functionals, and a hybrid too can misplace such a shell.", "These further numbers aren't settled. A state at a charge of 0 isn't counted, since some of the charge is in a band. If it is counted, then by HSE06's own states, at +1, 0 and −1, (0/−1) lies 0.02 eV above the valence-band top. The energy of so spread a hole depends on the cell. At its one k-point, the perfect crystal's highest filled level lies 0.20 eV below the valence-band top, and the hole gains up to 0.11 eV by exchange with itself.", "A shallow level's depth isn't the hybrid's own, since the model takes the mass and permittivity that the study in r²SCAN used."], "on DD-RSH-CAM": ["Our DFT code then relaxed the perfect cell and three of the defect's structures in DD-RSH-CAM, on the same lattice but without dispersion forces. The perfect cell's atoms moved by up to 0.01 Å, which gained 0.02 eV, and the defect's structures were given the same moves beforehand. The valence-band top and the gap of 2.07 eV are DD-RSH-CAM's by our DFT code for the crystal's own cell, whose atoms were relaxed likewise, but on a k-mesh and with its symmetry kept. That hardly changed the gap. DD-RSH-CAM's share of exact exchange falls from 100% at short range to 13% at long range, which is the inverse of the crystal's electronic permittivity, and is half way between at 0.4 Å. Where a band edge is made of d levels whose shell isn't full, DD-RSH-CAM's gap can be far too wide: by 1 to 3 eV in the monoxides from MnO to NiO (Liu et al., 2020, J. Phys.: Condens. Matter 32, 015502). In our tests it is 0.7 eV too wide in TiO₂, whose shell is empty, and in LiCoO₂, whose cobalt has no moment, it is 6.5 eV where HSE06 gives 4.2.", "At each structure's end our DFT code searched for a lower electronic state, with the net spin free. The atoms were held in that search, so it can miss a state that is lower only once they have moved. For the states that count it found none more than 0.03 eV lower.", "With r²SCAN+rVV10, VASP also relaxed the states that are stable or nearly so in a larger supercell, of 108 atoms whose images lie 13.9 Å apart, and corrected them likewise. That changed their energies by −0.08 eV at −1. In that cell they and the perfect crystal were last relaxed with four k-points in place of one, which by itself changed their energies by up to 0.01 eV. DD-RSH-CAM wasn't run in that cell, and its energies at those charges are given the same changes. Any other charge takes the change of the nearest one that was repeated.", "As the Fermi level rises through the gap, the defect's charge goes from 0 to −1. (0/−1) is shallow: no deeper state of its hole was found, and a hydrogen-like model with a calculated band mass of 0.8 free-electron masses binds it by roughly 0.03 eV. No positive state was found to be stable in the gap (though the crossing (+1/−1) lies only 0.06 eV inside the valence band).", "Counting from the valence-band top, the study from r²SCAN+rVV10's energies, in HSE06's gap of 1.9 eV, has (0/−1) shallow, about 0.03 eV from the valence-band top by a hydrogen-like model.", "At a charge of −1, it has 6 S at 2.56 Å, where Hf had 6 S at 2.55 Å.", "At a charge of +1 it can rearrange, but the best such structure that was found misses being stable by 0.14 eV where it comes nearest: it has 6 S at 2.42 to 2.60 Å, where Hf had 6 S at 2.55 Å, and lies 0.4 Å off the site, and two S have formed a bond of 2.20 Å.", "In DD-RSH-CAM some of the charge is in a band at a charge of 0, so that state is left out.", "The defect's own relaxation in DD-RSH-CAM gained 0.02 eV at +1 and 0.00 eV at −1.", "Where Sc has a partly filled d or f shell, its levels are less sure, since its starting structures and spins come from semilocal functionals, and a hybrid too can misplace such a shell.", "These further numbers aren't settled. A state at a charge of 0 isn't counted, since some of the charge is in a band. If it is counted, then by DD-RSH-CAM's own states, at +1, 0 and −1, (0/−1) lies 0.15 eV above the valence-band top. The energy of so spread a hole depends on the cell. At its one k-point, the perfect crystal's highest filled level lies 0.21 eV below the valence-band top, and the hole gains up to 0.23 eV by exchange with itself.", "A shallow level's depth isn't the hybrid's own, since the model takes the mass and permittivity that the study in r²SCAN used."]}, "run_times": ["HSE06 single point, with a search for lower states, in our DFT code (54 atoms): 207 s on 8 vCPUs (AMD EPYC).", "HSE06 relaxation, with a search for lower states, in our DFT code, 4 runs (54 atoms): 173 to 760 s each on 8 vCPUs (AMD EPYC, Intel Xeon).", "HSE06 band edges of the host in our DFT code (3 atoms): 7 s on 16 vCPUs (AMD EPYC).", "HSE06 relaxation of the host's own cell in our DFT code (3 atoms): 13 s on 8 vCPUs (Intel Xeon).", "HSE06 band edges of the host in our DFT code (3 atoms): 11 s on 8 vCPUs (AMD EPYC).", "DD-RSH-CAM single point, with a search for lower states, in our DFT code (54 atoms): 289 s on 8 vCPUs (AMD EPYC).", "DD-RSH-CAM relaxation, with a search for lower states, in our DFT code, 4 runs (54 atoms): 166 to 1,058 s each on 8 vCPUs (AMD EPYC, Intel Xeon).", "DD-RSH-CAM band edges of the host in our DFT code (3 atoms): 7 s on 16 vCPUs (AMD EPYC).", "DD-RSH-CAM relaxation of the host's own cell in our DFT code (3 atoms): 11 s on 8 vCPUs (AMD EPYC).", "DD-RSH-CAM band edges of the host in our DFT code (3 atoms): 16 s on 8 vCPUs (Intel Xeon).", "HSE06 single point of a reference in our DFT code, 2 runs (2 atoms): 18 to 21 s each on 8 vCPUs (AMD EPYC).", "r²SCAN+rVV10 single point, with a search for lower states, in our DFT code, 2 runs (54 atoms): 49 to 132 s each on 8 vCPUs (AMD EPYC, Intel Xeon).", "r²SCAN+rVV10 single point of a reference in our DFT code, 2 runs (2 atoms): 11 to 22 s each on 8 vCPUs (Intel Xeon)."]}